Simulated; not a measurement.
{"fragment": "BH2OC(CF3)(CHC(CF3)(O))", "formula": "BC5H3O2F6", "face": "Ir(111)", "about": "Part of a network of reactions for the thermal atomic layer deposition of Ir on itself. The slab was cut from the crystal at rev-vdW-DF2's lattice (a = 3.859 Å), and is 11.1 Å thick, with its lowest 67% of atoms held. In rev-vdW-DF2's tests of this slab with Cl, CO and an adatom, a finer k-mesh than the energies' moved an energy of adsorption by up to 0.02 eV (1.0%), a wider cell (where the site was the same) by 0.05 eV (2.3%), and more held layers by 0.06 eV (2.9%), where the percentages are of those energies' mean size.", "method": "Plane-wave PAW DFT. rev-vdW-DF2 made the structures and vibrations, from starts that learned potentials proposed, and r²SCAN+rVV10, optB88-vdW and RPBE are single points on those structures. optB88-vdW is close kin to rev-vdW-DF2, so their agreement shows little, and RPBE has no dispersion, so it binds large fragments too weakly. A star marks what is adsorbed. Each fragment is alone in its cell on a clean face, where a film that grows is crowded and rough. Energies are electronic, with no zero-point energy unless they say so. The slab is Ir150, with its lowest 100 atoms held, in a cell of 1.61 nm² by 27.5 Å, with a dipole correction. Its k-mesh is 2×2 shifted for structures and 3×3 shifted for energies, which are extrapolated from a Gaussian smearing of 0.2 eV. Each energy had a search for lower electronic states. rev-vdW-DF2's also tested for a magnet, and the other methods have spin only where it found one. Free molecules and solids were relaxed in rev-vdW-DF2 too, in cells and meshes of their own, and each method has one cutoff for them and the slab. Atoms count as bonded within 1.22 times the sum of their covalent radii plus 0.1 Å, and hollows of different stacking aren't told apart. Wavenumbers are with the slab held still, so by the reduced mass the stretch of a bond to one of its atoms is too low, by up to about half where that atom is much the lighter.", "search": "The learned potential PET-MAD relaxed 112 starts, which were made by docking it at random sites. It then tried 96 changes to the lowest. Another learned potential relaxed 144 more starts. DFT relaxed 3 of the proposed structures. Its state came from none of those searches' starts, but from a second search or a saddle's descent.", "known_errors": ["Against 9 binding energies of H, O and small molecules on Ru, Rh and Ir, derived from measurements, the mean absolute error was 0.33 eV (29% of the mean size) in rev-vdW-DF2, 0.49 (43%) in r²SCAN+rVV10, 0.33 (29%) in optB88-vdW and 0.29 (25%) in RPBE. In rev-vdW-DF2, all of them were too strong. RPBE's error is mostly that of NH₃ and two alkanes, which it binds too weakly or not at all. In rev-vdW-DF2, 7 differences between them of over 0.2 eV (0.61 on average) were 25% off, and 100% had the right sign. So rev-vdW-DF2 missed our pass mark (0.2 eV and 25%, with differences under 50% off and 85% right in sign). Trends between faces are barely tested. No measured case had a halogen, a precursor or a large ligand, or was on Mo or a compound.", "A random 75 early fragments were searched again, about three times as hard and from another seed. In rev-vdW-DF2 that found a state over 0.1 eV lower (3% of a mean formation energy) in 6 of them, by at most 0.8 eV. The larger ones among them had had about 50 to 65 starts on PET-MAD, where later ones have 112."], "first_starts_that_became_something_else_on_PET-MAD": {"BOC(CF3)(CHC(CF3)(O))* + 2 H*": 51, "BHOC(CF3)(CHC(CF3)(O))* + H*": 41, "cyclo[BHOC(CF3)CHC(CF3)O]* + H*": 4, "cyclo[BC(CF3)(CHC(CF3)(O))O]* + 2 H*": 4, "others": 7}, "adsorption_energy_eV": {"reaction": "BH2OC(CF3)(CHC(CF3)(O))(g) → BH2OC(CF3)(CHC(CF3)(O))*", "rev-vdW-DF2": -2.24, "r²SCAN+rVV10": -3.03, "optB88-vdW": -2.15, "RPBE": 0.03, "range": "3.06 eV, 164% of their mean size (0.88 eV without RPBE)", "signs": "too near zero to tell"}, "formation_energy_eV": {"reaction": "BH3(g) + 2 H2O(g) + 5 CH4(g) + 6 HF(g) → BH2OC(CF3)(CHC(CF3)(O))* + 15 H2(g)", "rev-vdW-DF2": 5.94, "r²SCAN+rVV10": 5.95, "optB88-vdW": 5.82, "RPBE": 10.07, "range": "4.25 eV, 61% of their mean size (0.13 eV without RPBE)", "signs": "agree"}, "desorption": {"about": "Whole, by detailed balance with an ideal gas, assuming that every collision sticks with no barrier, on 15 sites a nm². It may react sooner. The adsorbate's atoms vibrate harmonically on a rigid slab, with imaginary modes and those under 50 cm⁻¹ raised to that, which understates the entropy of what is loosely bound.", "°C": [200, 300, 400], "rev-vdW-DF2_zero_point_change_on_adsorbing_eV": -0.16, "free_energy_of_adsorption_at_10_Pa_eV": {"rev-vdW-DF2": [-0.86, -0.55, -0.25], "r²SCAN+rVV10": [-1.65, -1.34, -1.04], "optB88-vdW": [-0.77, -0.46, -0.15]}, "log10_rate_constant_per_s": {"rev-vdW-DF2": [-5.5, -1.2, 1.8], "r²SCAN+rVV10": [-13.9, -8.1, -4.1], "optB88-vdW": [-4.4, -0.3, 2.5], "range": [9.5, 7.8, 6.6]}, "unbound_at_this_structure_or_too_weakly_bound_for_a_rate_in": ["RPBE"]}, "in_rev-vdW-DF2": {"bonded": "B to 2 Ir; H to 1 Ir; O to 1 Ir (×2); C to 1 Ir (×3)", "bonds_to_the_slab_Å": {"B1–Ir(s)": [2.13, 2.36], "H3–Ir(s)": [1.65], "O4–Ir(s)": [2.18], "C5–Ir(s)": [2.13], "C6–Ir(s)": [2.16], "C8–Ir(s)": [2.28], "O9–Ir(s)": [2.04]}, "own_bonds_Å": {"B1–H2": 1.21, "B1–O4": 1.49, "O4–C5": 1.49, "C5–C6": 1.5, "C6–C8": 1.43, "C8–O9": 1.33, "C8–C10": 1.54, "C10–F11": 1.35, "C10–F12": 1.35, "C10–F13": 1.35, "C5–C14": 1.54, "C14–F15": 1.36, "C14–F16": 1.35, "C14–F17": 1.34}, "bader_charge_e": -0.69, "bader_charges_e": {"B1": 1.4, "O4": -1.14, "C5": 0.3, "C6": -0.07, "C8": 0.61, "O9": -0.97, "C10": 1.76, "F11": -0.63, "F12": -0.61, "F13": -0.64, "C14": 1.77, "F15": -0.61, "F16": -0.64, "F17": -0.63}, "work_function_eV": {"clean": 5.75, "with_it": 5.87}, "d_band_centre_of_the_bonded_atoms_when_clean_eV": -2.13, "largest_move_of_a_slab_atom_Å": 0.23, "wavenumbers_cm-1": "49 57 61 68 75 87 131 155 192 202 240 246 297 304 351 380 386 404 445 466 484 493 499 512 529 545 571 609 655 673 693 740 764 802 860 876 919 979 1003 1069 1080 1086 1108 1132 1185 1197 1276 1393 1910 2504 3037", "poses_and_their_eV_above_it_on_the_structures_mesh": [["B to 2 Ir; H to 1 Ir; O to 1 Ir (×2); C to 1 Ir (×3)", 0.0], ["B to 2 Ir; H to 1 Ir; O to 1 Ir (×2); C to 1 Ir (×3)", 0.26]], "structure_Å": "B1 0.00 0.00 1.79; H2 0.55 -0.47 2.75; H3 1.02 1.22 1.79; O4 -1.34 0.59 2.04; C5 -2.55 -0.29 2.06; C6 -3.64 0.73 2.22; H7 -3.33 1.63 2.77; C8 -5.05 0.44 2.24; O9 -5.60 -0.76 2.06; C10 -5.89 1.32 3.18; F11 -7.20 1.31 2.86; F12 -5.78 0.83 4.44; F13 -5.48 2.61 3.21; C14 -2.42 -1.25 3.26; F15 -2.19 -0.54 4.39; F16 -1.42 -2.14 3.12; F17 -3.56 -1.94 3.44; Ir(s) -0.12 -1.18 0.02; Ir(s) 1.16 1.22 0.14; Ir(s) -1.56 1.27 -0.02; Ir(s) -2.85 -1.13 0.12; Ir(s) -4.32 1.24 0.23; Ir(s) -5.66 -1.15 0.06"}, "doubts": ["Some of these results are doubtful; see the notes after them."], "notes_on_the_results": {"doubts": ["In DFT 1 of its 3 starts didn't stay whole, and the lowest of those became CF3CCHC(CF3)O* + BO* + 2 H*, so this minimum may be a high and short-lived one, whose energy is no guide to how strongly the face binds it."]}, "run_times": ["a search for a fragment's poses with the learned potential PET-MAD (167 atoms): 1,906 s on 16 vCPUs (AMD EPYC).", "relaxations with a learned potential, and not DFT (167 atoms): 34 s on one shared H100.", "rev-vdW-DF2 relaxation of a slab, 4 runs (150 to 167 atoms): 177 to 774 s each on 16 vCPUs (AMD EPYC, Intel Xeon).", "a run of the DFT code that needed more memory, 2 runs (150 to 167 atoms): 240 to 339 s each on 16 vCPUs (AMD EPYC).", "rev-vdW-DF2 single point on a slab, with a search for lower electronic states, 2 runs (150 to 167 atoms): 639 to 919 s each on 32 vCPUs (AMD EPYC).", "r²SCAN+rVV10 single point on a slab, with a search for lower electronic states, 2 runs (150 to 167 atoms): 447 to 708 s each on 16 vCPUs (AMD EPYC).", "optB88-vdW single point on a slab, with a search for lower electronic states, 2 runs (150 to 167 atoms): 182 to 215 s each on 16 vCPUs (AMD EPYC).", "RPBE single point on a slab, with a search for lower electronic states, 2 runs (150 to 167 atoms): 120 to 245 s each on 16 vCPUs (AMD EPYC, Intel Xeon).", "rev-vdW-DF2 single point on a slab, with a search for lower electronic states (150 atoms): 62 s on 16 vCPUs (AMD EPYC).", "rev-vdW-DF2 force constants of an adsorbate by finite differences in the DFT code, 3 runs (167 atoms): 1,404 to 2,625 s each on 16 vCPUs (AMD EPYC, Intel Xeon)."]}